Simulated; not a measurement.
{"material": "I4/mmm TaNi₂(110) on Im-3m Nb(110)", "family": "joints between two conductors", "design": {"substrate": "Nb", "film": "TaNi2", "fit": 1}, "method": "One abrupt interface between two stoichiometric slabs in vacuum, at 0 K, with the film strained to the substrate. Indices are on the axes of each space group's standard setting. Each crystal was relaxed beforehand in r²SCAN+rVV10 in VASP. The learned potential PET-MAD ranked its faces and endings, and with D3 chose the arrangement, and but for magnetic metals and some other magnets set the film's thinning and inner displacements and each slab's far face, which DFT holds as they are. r²SCAN+rVV10 in our DFT code (PAW, 480 eV, dipole correction) relaxed up to 6 Å on each side of the interface, and the same atoms of each slab alone, for up to three pairs of endings. The values are those of the pair with the highest work of separation less the cost of its two cuts, which is the potential's less what the bare slabs gain in DFT.", "check_against_measurements": {"summary": "The works were compared with published values for 30 pairs. The 6 pairs of solid elements, whose values rest on estimated surface energies, were 0.27 J/m² off (root mean square), but the 24 of a metal on a carbide, nitride or boride, mostly measured as liquid drops and then raised by 28% (the median by which the solid metals' calculated surface energies exceed their liquids' measured surface tensions), were 1.3 J/m² too high on average, and their differences hardly beat predicting none (1.15 against 1.26 J/m²). The work functions of 41 faces, nearly all of elements, were 0.31 eV off, and 0.11 eV too low on average. Works between other compounds, and the distance, are unchecked. About a fifth of the library was added after this comparison: most of its magnets, ordered alloys and semimetals, every crystal of over 24 atoms, and those with Pr, Nd or a noble gas.", "properties": {"work of separation": {"bar": "missed, with an error in a change of 1.18 J/m², against a bar of 0.45 and 1.44 for predicting no change", "least_change_taken_as_resolved": "1.45 J/m²"}, "contact potential": {"bar": "missed, with an error in a change of 0.41 eV, against a bar of 0.30 and 0.82 for predicting no change", "least_change_taken_as_resolved": "0.45 eV"}}}, "warnings": ["Nothing tests how far the two crystals would react in time, or whether this interface could be grown. Other faces, endings or oxygen contents can give very different values."], "substrate": {"formula": "Nb", "space_group": "Im-3m", "lattice_lengths_A": [3.294, 3.294, 3.294], "face": "(110)", "cells_in_the_ending": 1, "outer_planes_before_relaxing": "Nb, Nb at 2.3 Å", "bare_work_function_eV": 4.7}, "film": {"formula": "TaNi2", "space_group": "I4/mmm", "lattice_lengths_A": [3.135, 3.135, 7.807], "face": "(110)", "cells_in_the_ending": 1, "outer_planes_before_relaxing": "TaNi₂, TaNi₂ at 2.2 Å", "on_the_relaxed_bare_face": "each element's outermost atom lies at a depth of 0.0 Å for Ta and 0.1 Å for Ni", "note": "The lattice lengths are the unstrained crystal's, and the bare levels the strained film's.", "bare_work_function_eV": 4.85}, "fit": "3 cells of TaNi₂(110) on 7 of Nb(110), with [1-1-1] along [1-10], in 53.7 Å² and 89 atoms; the film is strained by +3.9% and −0.4% in the plane and −1.0% along its normal", "values": {"work_of_separation_J_per_m2": 4.54, "shortest_distance_across_A": 2.62, "contact_potential_eV": 0.15}, "standard_errors": {}, "definitions": {"work_of_separation_J_per_m2": "The energy to part the interface into two relaxed slabs, with the film still strained.", "shortest_distance_across_A": "The shortest distance between an atom of the substrate and one of the film.", "contact_potential_eV": "The film's work function less the substrate's, on the bare faces that join."}, "search": ["the learned potential PET-MAD, with D3's dispersion, relaxed 32 placings, and has a work of separation of 4.69 J/m² for this one", "TaNi₂ ends, before relaxing and in one cell of its face, in TaNi₂, TaNi₂ at 2.2 Å"], "other_endings": [], "bonding": "shortest distance across 2.62 Å (Ni–Nb, the film's atom first); contacts within 1.17 times their covalent radii and 0.7 Å of both atoms' shortest: Ni–Nb 27.9 per nm² at 2.62–3.27 Å, Ta–Nb 14.9 per nm² at 2.78–3.26 Å", "structure": {"cell_A": [[-3.804, 2.69, 0.0], [-8.559, -8.069, 0.0], [0.0, 0.0, 35.84]], "symbols": "Nb Nb Nb Nb Nb Nb Nb Nb Nb Nb Nb Nb Nb Nb Nb Nb Nb Nb Nb Nb Nb Nb Nb Nb Nb Nb Nb Nb Nb Nb Nb Nb Nb Nb Nb Ta Ni Ni Ta Ni Ni Ta Ni Ni Ta Ni Ni Ta Ni Ni Ta Ni Ni Ta Ni Ni Ta Ni Ni Ta Ni Ni Ta Ni Ni Ta Ni Ni Ta Ni Ni Ta Ni Ni Ta Ni Ni Ta Ni Ni Ta Ni Ni Ta Ni Ni Ta Ni Ni", "substrate_atoms": 35, "positions_from_the_learned_potential_A": [[-9.51, -5.38, 6.72], [-8.56, -4.04, 8.95], [-9.51, -5.38, 11.3], [-8.54, -4.04, 13.62], [-9.49, -5.36, 15.96], [-6.66, -5.38, 6.72], [-5.71, -4.04, 8.95], [-6.66, -5.38, 11.3], [-5.68, -4.03, 13.62], [-6.51, -5.45, 15.89], [-7.61, -2.69, 6.72], [-6.66, -1.35, 8.95], [-7.61, -2.69, 11.3], [-6.64, -1.34, 13.63], [-7.51, -2.64, 15.92], [-4.76, -2.69, 6.72], [-3.81, -1.35, 8.95], [-4.75, -2.69, 11.3], [-3.8, -1.33, 13.64], [-4.79, -2.69, 15.99], [-5.71, -0.0, 6.72], [-4.76, 1.34, 8.95], [-5.71, -0.0, 11.3], [-4.76, 1.36, 13.62], [-5.64, 0.03, 15.98], [-2.86, -0.0, 6.72], [-1.9, 1.34, 8.95], [-2.85, -0.0, 11.3], [-10.46, -6.71, 13.63], [-2.92, -0.01, 15.94], [-3.81, 2.69, 6.72], [-7.61, -6.73, 8.95], [0.0, 0.0, 11.3], [-7.6, -6.72, 13.61], [-8.68, -7.96, 15.92], [-5.16, -3.47, 29.12], [-6.33, -1.06, 29.06], [-3.66, -1.4, 29.06], [-3.1, -2.58, 26.97], [-4.28, -0.17, 26.99], [-5.73, -2.3, 26.98], [-5.15, -3.47, 24.78], [-6.32, -1.08, 24.78], [-3.67, -1.38, 24.78], [-3.17, -2.63, 22.62], [-4.42, -0.26, 22.61], [-5.9, -2.35, 22.62], [-5.14, -3.42, 20.43], [-6.14, -1.02, 20.47], [-3.5, -1.29, 20.49], [-3.25, -2.66, 18.36], [-4.38, -0.34, 18.31], [-6.04, -2.3, 18.27], [-9.28, -5.26, 29.12], [-6.65, -5.54, 29.06], [-7.78, -3.19, 29.06], [-7.22, -4.37, 26.97], [-8.4, -1.96, 26.99], [-9.85, -4.1, 26.98], [-9.27, -5.26, 24.78], [-6.63, -5.56, 24.78], [-7.79, -3.17, 24.78], [-7.29, -4.41, 22.6], [-8.54, -2.05, 22.6], [-10.02, -4.14, 22.6], [-9.25, -5.22, 20.45], [-6.51, -5.49, 20.41], [-7.69, -3.07, 20.4], [-7.45, -4.38, 18.27], [-8.7, -2.02, 18.21], [-10.11, -4.16, 18.26], [-4.84, 1.01, 29.12], [-2.21, 0.73, 29.06], [-11.9, -4.99, 29.06], [-2.78, 1.91, 26.97], [-8.72, -6.44, 26.99], [-1.61, -0.51, 26.98], [-4.84, 1.01, 24.78], [-2.19, 0.71, 24.78], [-11.91, -4.97, 24.78], [-2.85, 1.86, 22.6], [-8.85, -6.53, 22.6], [-1.77, -0.56, 22.6], [-4.78, 1.03, 20.44], [-2.01, 0.75, 20.41], [-11.77, -4.9, 20.42], [-2.85, 1.77, 18.28], [-8.86, -6.55, 18.29], [-1.7, -0.63, 18.2]], "relaxed_positions_A": [[-9.51, -5.38, 6.72], [-8.56, -4.04, 8.95], [-9.51, -5.38, 11.3], [-8.54, -4.04, 13.58], [-9.49, -5.37, 15.94], [-6.66, -5.38, 6.72], [-5.71, -4.04, 8.95], [-6.66, -5.38, 11.3], [-5.68, -4.04, 13.58], [-6.53, -5.45, 15.88], [-7.61, -2.69, 6.72], [-6.66, -1.35, 8.95], [-7.61, -2.69, 11.3], [-6.64, -1.35, 13.59], [-7.52, -2.66, 15.89], [-4.76, -2.69, 6.72], [-3.81, -1.35, 8.95], [-4.75, -2.69, 11.3], [-3.81, -1.33, 13.6], [-4.79, -2.7, 15.97], [-5.71, -0.0, 6.72], [-4.76, 1.34, 8.95], [-5.71, 0.0, 11.3], [-4.77, 1.36, 13.58], [-5.65, 0.03, 15.95], [-2.86, -0.0, 6.72], [-1.9, 1.34, 8.95], [-2.85, 0.0, 11.3], [-10.47, -6.71, 13.58], [-2.92, -0.01, 15.91], [-3.81, 2.69, 6.72], [-7.61, -6.73, 8.95], [0.0, 0.0, 11.3], [-7.6, -6.72, 13.57], [-8.66, -7.98, 15.9], [-5.2, -3.48, 29.15], [-6.37, -1.07, 29.09], [-3.7, -1.41, 29.09], [-3.14, -2.59, 27.0], [-4.32, -0.18, 27.01], [-5.78, -2.32, 27.01], [-5.2, -3.49, 24.81], [-6.36, -1.09, 24.81], [-3.72, -1.4, 24.81], [-3.17, -2.61, 22.64], [-4.37, -0.23, 22.64], [-5.86, -2.33, 22.65], [-5.19, -3.43, 20.44], [-6.2, -1.04, 20.48], [-3.58, -1.34, 20.48], [-3.24, -2.65, 18.36], [-4.35, -0.34, 18.27], [-6.03, -2.27, 18.25], [-9.32, -5.28, 29.15], [-6.69, -5.56, 29.09], [-7.82, -3.21, 29.09], [-7.26, -4.38, 27.0], [-8.44, -1.97, 27.01], [-9.9, -4.11, 27.01], [-9.32, -5.28, 24.81], [-6.68, -5.58, 24.81], [-7.84, -3.19, 24.81], [-7.29, -4.39, 22.62], [-8.5, -2.02, 22.62], [-9.97, -4.11, 22.62], [-9.28, -5.25, 20.45], [-6.6, -5.51, 20.42], [-7.77, -3.08, 20.41], [-7.45, -4.36, 18.27], [-8.68, -2.0, 18.21], [-10.08, -4.14, 18.25], [-4.88, 1.0, 29.15], [-2.25, 0.72, 29.09], [-11.94, -5.0, 29.09], [-2.83, 1.89, 27.0], [-8.76, -6.46, 27.01], [-1.66, -0.52, 27.01], [-4.88, 1.0, 24.81], [-2.24, 0.7, 24.81], [-11.96, -4.98, 24.81], [-2.84, 1.87, 22.62], [-8.79, -6.5, 22.62], [-1.72, -0.53, 22.63], [-4.81, 1.01, 20.45], [-2.08, 0.71, 20.41], [-11.83, -4.95, 20.43], [-2.82, 1.76, 18.27], [-8.82, -6.55, 18.27], [-1.67, -0.61, 18.19]], "largest_force_eV_per_A": 0.049}, "run_times": ["structure search with the learned potential PET-MAD and D3 (89 atoms): 134 s on 16 vCPUs (AMD EPYC).", "r²SCAN+rVV10 relaxation of a slab in our DFT code, 3 runs (35 to 89 atoms): 41 to 234 s each on 16 vCPUs (AMD EPYC).", "r²SCAN+rVV10 single point of a slab in our DFT code, 3 runs (35 to 89 atoms): 39 to 249 s each on 16 vCPUs (AMD EPYC, Intel Xeon)."]}